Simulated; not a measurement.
{"formula": "LiPaIr", "space_group": "P4/nmm", "property": "Mössbauer parameters", "of": {"nucleus": "193Ir"}, "method": {"name": "r²SCAN", "program": "dft", "known_error": "These runs use's own PAW data, which differ from the ground state's."}, "notes": ["Spin–orbit coupling is left out, which can move the gradients at and beside Pa and Ir. In our tests it moved some heavy elements' by next to nothing, and Bi's in Bi₂Se₃ by over half.", "The remaining notes are on the crystal's structure and ground state.", "Few compounds of Pa have been made, so a missing competing phase is likelier than usual.", "DFT can miss strong correlation in the 5f bands of protactinium, so the real states at the Fermi level may be quite different."], "structure": {"origin_choice": 2, "cell": {"a": 3.853, "c": 7.804}, "sites": [["Li", "2a", 0.75, 0.25, 0], ["Pa", "2c", 0.25, 0.25, 0.327], ["Ir", "2c", 0.25, 0.25, 0.7126]], "relaxed_in": "r²SCAN", "starting_structure": "a guess, made by putting other elements into another crystal's structure, and relaxing or resizing it with learned potentials"}, "values": {"sites": {"Ir": {"isomer_shift_mm_per_s": 3.47, "quadrupole_splitting_mm_per_s": -8.16, "Vzz_1e21_V_per_m2": -52.9, "asymmetry": 0, "Vzz_axis": "along c (towards a neighbouring Pa)"}}}, "ground_state": {"method": "r²SCAN", "program": "dft", "energy_above_hull_meV_per_atom": 0, "magnetic_order": "none"}, "notes_on_the_results": {"notes": ["The parameters are for atoms at rest. Velocities are for the γ ray of 73 keV. The splitting has the sign of eQVzz, for the ground level's tabulated quadrupole moment Q of +751 mb (Stone, IAEA, INDC(NDS)-0833, 2021).", "By Löwdin's projections in the DFT code, Ir's d orbitals hold 7.85 electrons, and dxy + dx²−y² − (dxz + dyz)/2 − dz² is −0.08, with z along the axis of Vzz. These counts move charge from anions to cations, so they compare only between sites with like neighbours, and to about 0.03 electron. A positive imbalance makes Vzz more positive, but uneven p orbitals, which aren't counted, often outweigh it.", "The isomer shift is against Ir metal, from the density at the nucleus by a straight line that is fitted to the measured shifts of 7 sites. So few sites make the known error itself unsure, and five of them are complex ions, which we calculated in salts of our own choice."]}, "run_times": {"this_property": ["r²SCAN single point with electric field gradients (6 atoms, 3,388 k-points): 69 s on 4 vCPUs (Intel Xeon).", "r²SCAN single point with electric field gradients on a coarser k-mesh as a check (6 atoms, 1,568 k-points): 19 s on 4 vCPUs (Intel Xeon).", "r²SCAN single point (6 atoms, 810 k-points): 11 s on 4 vCPUs (AMD EPYC).", "Together these used 6.6 vCPU-minutes."]}}